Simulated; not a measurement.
{"formula": "La10Si17", "space_group": "Imm2", "property": "electric field gradients and quadrupole couplings", "method": {"name": "r²SCAN", "program": "dft", "known_error": "In our tests on 74 crystals, 83 quadrupole couplings of various elements lay typically 10% from the measured ones, and within 25% four times in five, though small ones can be far off."}, "notes": ["The gradients are for atoms at rest. Vzz is the tensor's principal value of largest size. A coupling is the size of eQVzz/h, for the isotope's tabulated quadrupole moment Q (Stone, IAEA, INDC(NDS)-0833, 2021). A site's number counts its element's sites in the structure's order."], "caution": "Some of these results are doubtful; see the notes after them.", "values": {"sites": {"La1": {"Vzz_1e21_V_per_m2": -1.81, "asymmetry": 0.81, "Vzz_axis": "along b", "isotope": "139La", "quadrupole_coupling_size_MHz": 9.03, "highest_NQR_line_MHz": 1.8}, "La2": {"Vzz_1e21_V_per_m2": 1.83, "asymmetry": 0.97, "isotope": "139La", "quadrupole_coupling_size_MHz": 9.14, "highest_NQR_line_MHz": 1.76}, "La3": {"Vzz_1e21_V_per_m2": 2.03, "asymmetry": 0.02, "Vzz_axis": "at 27° to its shortest bond (to Si)", "isotope": "139La", "quadrupole_coupling_size_MHz": 10.1, "highest_NQR_line_MHz": 2.17}, "Si1": {"Vzz_1e21_V_per_m2": -4.21, "asymmetry": 0.18}, "Si2": {"Vzz_1e21_V_per_m2": -3.25, "asymmetry": 0.0}, "Si3": {"Vzz_1e21_V_per_m2": -2.73, "asymmetry": 0.59}, "Si4": {"Vzz_1e21_V_per_m2": -2.27, "asymmetry": 0.74}, "Si5": {"Vzz_1e21_V_per_m2": -3.26, "asymmetry": 0.17}, "Si6": {"Vzz_1e21_V_per_m2": -3.34, "asymmetry": 0.44}, "Si7": {"Vzz_1e21_V_per_m2": -3.0, "asymmetry": 0.53}, "Si8": {"Vzz_1e21_V_per_m2": -3.76, "asymmetry": 0.04}, "Si9": {"Vzz_1e21_V_per_m2": -1.98, "asymmetry": 0.1}, "Si10": {"Vzz_1e21_V_per_m2": -3.2, "asymmetry": 0.47}}}, "structure": {"cell": {"a": 8.805, "b": 20.317, "c": 7.038}, "sites": [["La", "4c", 0.2474, 0, 0], ["La", "8e", 0.2488, 0.4004, 0.0012], ["La", "8e", 0.2492, 0.2997, 0.5007], ["Si", "2a", 0, 0, 0.3247], ["Si", "2a", 0, 0, 0.6684], ["Si", "2b", 0, 0.5, 0.1563], ["Si", "4d", 0, 0.1012, 0.8403], ["Si", "4d", 0, 0.1076, 0.1767], ["Si", "4d", 0, 0.198, 0.653], ["Si", "4d", 0, 0.297, 0.1767], ["Si", "4d", 0, 0.2996, 0.8338], ["Si", "4d", 0, 0.3999, 0.3353], ["Si", "4d", 0, 0.4041, 0.6724]], "relaxed_in": "r²SCAN", "starting_structure": "a guess, made by putting other elements into another crystal's structure, and relaxing or resizing it with learned potentials"}, "ground_state": {"method": "r²SCAN", "program": "dft", "energy_above_hull_meV_per_atom": 2, "magnetic_order": "none"}, "notes_on_the_results": {"notes": ["At Si1, Si2, Si3, Si4, Si5, Si6, Si7, Si8, Si9 and Si10, a coarser mesh of k-points may change the gradient by up to a quarter, or by 0.04 × 10²¹ V/m² where it is small.", "Where the asymmetry is near 1, Vzz's sign and axis say little."]}, "run_times": {"this_property": ["r²SCAN single point with electric field gradients, 2 runs (27 atoms): 17 s (80 k-points) and 30 s (200 k-points) on 16 vCPUs (AMD EPYC)."]}}